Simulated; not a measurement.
{"formula": "Hf2Pd2Sn", "space_group": "P4/mbm", "property": "relaxed structure and formation energy", "method": {"name": "r²SCAN", "program": "dft", "known_error": "On alloys and other crystals with few anions or none in our tests, it missed measured formation enthalpies by 0.05 eV per atom and volumes by 1.5% on average. Its competing phases and elements may have used any of our builds. Put on one zero, their energies agreed within 0.13 meV per atom in nine of ten, but about one magnetic run in fifty ended in another state."}, "notes": ["A learned potential took the relaxation's first steps, and DFT finished it. No distortion of lower symmetry was looked for, except any that an order of spins or orbitals brings, so the crystal may be unstable against one.", "The values with spin–orbit coupling rest on a further run, with no atom moved. All the others leave it out.", "The hull is built from a list of measured and predicted phases of these elements, in the same method. Most of those were relaxed by a learned potential and then loosely by DFT, which in a few left the potential's cell as it was.", "In our tests the cohesive energies of 22 transition metals missed by 0.4 eV per atom on average, and a compound carries its elements' errors in proportion.", "The states at the Fermi level are averaged over about 0.1 eV.", "The formation energy is relative to hcp Hf, fcc Pd (ferromagnetic in r²SCAN, unlike the real metal; the moments lower that metal by about 10 meV per Pd atom) and grey Sn.", "r²SCAN puts grey tin, the reference for Sn, about 0.1 eV per atom too far below white tin, the metal (against the real difference in Mehl et al., arXiv:2010.07168). So a metal's formation energy can be about 0.1 eV too high for each Sn atom, as our fit to measured intermetallics also finds, with a wide scatter. That changes its energy above the hull only where elemental Sn is a competing phase."], "values": {"formation_energy_eV_per_atom": -0.672, "energy_above_hull_meV_per_atom": 65, "cohesive_energy_eV_per_atom": 5.51, "band_gap_eV": 0.0, "states_at_fermi_level_per_eV_per_atom": 0.4, "unenhanced_sommerfeld_coefficient_mJ_per_K2_per_mol_of_atoms": 0.95, "density_g_per_cm3": 12.07, "volume_Å3_per_atom": 18.94, "magnetic_order": "none", "formation_energy_with_spin_orbit_eV_per_atom": -0.671, "band_gap_with_spin_orbit_eV": 0.0, "states_at_fermi_level_with_spin_orbit_per_eV_per_atom": 0.4, "dimensions_of_bonding": 3, "is_polar": false, "nearest_neighbours_Å": {"Pd–Pd": 2.71, "Hf–Pd": 2.73, "Pd–Sn": 2.91}, "neighbours": {"Hf": "6 Pd (2 at 2.73 and 4 at 2.81 Å), 4 Sn at 3.25 Å and 3 Hf (2 at 3.45 and 1 at 3.52 Å)", "Pd": "1 Pd at 2.71 Å, 6 Hf (2 at 2.73 and 4 at 2.81 Å) and 2 Sn at 2.91 Å", "Sn": "4 Pd at 2.91 Å, 8 Hf at 3.25 Å and 2 Sn at 3.45 Å"}, "lowest_mixture_of_other_formulas": [{"formula": "HfPdSn", "space_group": "F-43m", "share_of_atoms": 0.6, "formation_energy_eV_per_atom": -0.774, "structure_is_from": "the Materials Project"}, {"formula": "HfPd", "space_group": "Cmcm", "share_of_atoms": 0.4, "formation_energy_eV_per_atom": -0.684, "structure_is_from": "the Materials Project"}], "energy_above_that_mixture_meV_per_atom": 65}, "structure": {"cell": {"a": 7.413, "c": 3.446}, "sites": [["Hf", "4g", 0.1681, 0.6681, 0], ["Pd", "4h", 0.3706, 0.8706, 0.5], ["Sn", "2b", 0, 0, 0.5]], "relaxed_in": "r²SCAN", "before_relaxation": {"source": "a calculated one from the Alexandria database", "space_group": "P4/mbm", "cell": {"a": 7.468, "c": 3.456}, "sites": [["Hf", "4g", 0.1666, 0.6666, 0], ["Pd", "4h", 0.3702, 0.8702, 0.5], ["Sn", "2b", 0, 0, 0.5]]}}, "notes_on_the_results": {"notes": ["Another structure of this formula, one built by analogy in space group P4_2/mnm, lies 28 meV per atom below the crystal. That structure has a formation energy of −0.700 eV per atom and 18.8 Å³ per atom, and is listed with 20 atoms in its primitive cell. On its own mesh of k-points, that structure's gap is zero in r²SCAN.", "The relaxed crystal is itself among the listed phases, one built by analogy.", "No lower state came from starting with parallel spins."]}, "run_times": {"relaxation_and_ground_state": ["The learned potential PET-MAD, first guess at the structure, which DFT may not use (10 atoms): 12 s on 4 vCPUs (AMD EPYC).", "r²SCAN single point, 5 runs (10 atoms): from 16 s (63 k-points, spin-polarised) to 37 s (448 k-points) on 4 vCPUs (Intel Xeon), summing to 2.0 min.", "r²SCAN relaxation (10 atoms, 192 k-points, 5 steps): 46 s on 4 vCPUs (Intel Xeon).", "r²SCAN single point with band energies (10 atoms, 224 k-points, bands at 138 k-points): 25 s on 16 vCPUs (Intel Xeon).", "r²SCAN single point with density of states (10 atoms, 108 k-points, 864-point k-mesh for the density of states): 34 s on 4 vCPUs (Intel Xeon).", "r²SCAN+SOC single point with density of states (10 atoms, 108 k-points, 864-point k-mesh for the density of states): 60 s on 16 vCPUs (Intel Xeon).", "Together these used 37 vCPU-minutes."]}}